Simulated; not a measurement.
{"formula": "EuY2TaO7", "space_group": "Cmcm", "property": "band gap", "method": {"name": "HSE06, without phonons or spin–orbit coupling", "program": "dft", "known_error": "We have no test on trivalent europium, whose empty 4f level may set the gap, and in our tests on three chalcogenides of divalent europium, whose gaps start from 4f levels, HSE06 was 1 to 1.5 eV narrower than the measured gap."}, "notes": ["Spin–orbit coupling, which is left out, splits a partly filled f shell, and may change this gap markedly.", "Coordinates of k are in the reciprocal axes of the conventional cell.", "The remaining notes are on the crystal's structure and ground state.", "r²SCAN puts Eu's filled 4f levels too high, which narrows the gap of a compound of divalent Eu or closes it, and its volume can be 5% too small. It also binds trivalent Eu too weakly, by about 0.6 eV for each Eu atom beyond its usual error, in our test against measurement.", "r²SCAN can choose the wrong magnetic order, or give one to a crystal that really has none."], "caution": "The crystal's structure or ground state is in some doubt; see the notes after the results.", "structure": {"cell": {"a": 7.462, "b": 10.497, "c": 7.512}, "sites": [["Eu", "4a", 0, 0, 0], ["Y", "8g", 0.2331, 0.2669, 0.25], ["Ta", "4b", 0, 0.5, 0], ["O", "4c", 0, 0.1392, 0.25], ["O", "4c", 0, 0.4352, 0.25], ["O", "4c", 0, 0.8672, 0.25], ["O", "16h", 0.1941, 0.3744, 0.5322]], "relaxed_in": "r²SCAN", "starting_structure": "a guess, made by putting other elements into another crystal's structure, and relaxing or resizing it with learned potentials"}, "values": {"band_gap_eV": 3.15, "gap_type": "direct", "valence_top_at": "zone-boundary point k = (0, 1, 0)", "conduction_bottom_at": "zone-boundary point k = (0, 1, 0)", "least_direct_gap_eV": 3.15, "band_gap_with_spin_orbit_eV": null}, "ground_state": {"method": "r²SCAN", "program": "dft", "energy_above_hull_meV_per_atom": 0, "band_gap_eV": 0.62, "band_gap_with_spin_orbit_eV": 0.61, "magnetic_order": "ferromagnetic", "kind_of_order_is_decided_in_this_method": false}, "notes_on_the_results": {"notes": ["Both edges belong to the majority spin.", "HSE06 with spin–orbit coupling isn't set up here for magnets. The change that the coupling makes in r²SCAN would leave a gap of 3.15 eV, but what it does to this partly filled shell there needn't hold in HSE06.", "The remaining notes are on the crystal's structure and ground state.", "Its Eu has a moment of about 6 μB, which marks it as trivalent, or nearly so. The real trivalent ion has no moment in its ground state, since its orbital moment, which is left out here, cancels its spin. r²SCAN also puts its one empty majority-spin 4f level at or just above the Fermi level, which closes any real gap or makes it far too narrow.", "The magnetic order is undecided, since the lowest states are too close to rank with confidence.", "The gap depends on the order: in r²SCAN and on the same k-points, another state, with opposed spins and no net moment, has a gap that is 0.10 eV wider."]}, "run_times": {"this_property": ["HSE06 single point with band energies (22 atoms, 36 k-points, bands at 3 k-points, spin-polarised): 62 s on 16 vCPUs (Intel Xeon)."]}}